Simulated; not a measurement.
{"formula": "MgNi2Sn2", "space_group": "Pmmn", "property": "Bader charges", "method": {"name": "r²SCAN, with Bader's analysis of the density", "program": "our DFT code", "known_error": "In our tests on over 100 crystals, our DFT code's and VASP's mean charges of an element differed by 0.01 e in the median, and by about 0.3 e at most, in perchlorates, where our DFT code's match a calculation with all the electrons."}, "notes": ["Sites are numbered by element in the order of the structure's list, and are given only where an element's atoms differ by 0.05 e or more.", "A Bader charge is not an oxidation state: in a salt it's usually smaller, and in an alloy it also counts how the atoms share the space.", "Our own script averages the atoms' charges, and gives any maximum of the density on a bond between two like atoms of a non-metal or metalloid to those atoms.", "Electrons between the atoms, as in an electride, count as an atom's unless the density has a maximum there.", "The values leave out spin–orbit coupling."], "values": {"mean_charges_e": {"Mg": 1.59, "Ni": -0.78, "Sn": -0.02}, "charges_of_unlike_sites_e": {"Sn1": 0.14, "Sn2": -0.18}, "mean_basin_volumes_Å3": {"Mg": 5.8, "Ni": 16.9, "Sn": 23.2}}, "structure": {"origin_choice": 2, "cell": {"a": 4.276, "b": 4.4, "c": 9.139}, "sites": [["Mg", "2a", 0.25, 0.25, 0.1705], ["Ni", "2b", 0.25, 0.75, 0.0093], ["Ni", "2b", 0.25, 0.75, 0.3348], ["Sn", "2a", 0.25, 0.25, 0.4929], ["Sn", "2a", 0.25, 0.25, 0.836]], "relaxed_in": "r²SCAN", "starting_structure": "a calculated one from the Alexandria database"}, "ground_state": {"method": "r²SCAN", "program": "our DFT code", "energy_above_hull_meV_per_atom": 6, "magnetic_order": "none"}, "run_times": {"this_property": ["Our DFT code, r²SCAN single point with Bader charges (10 atoms, 512 k-points): 51 s on 4 vCPUs (AMD EPYC)."]}}